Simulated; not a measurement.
{"formula": "SrCr2SnO6", "space_group": "R3", "property": "relaxed structure and formation energy", "method": {"name": "r²SCAN+U (U = 1 eV on Cr)", "program": "dft", "known_error": "On oxides and halides with a U in our tests, it missed measured formation enthalpies by 0.03 eV per atom and volumes by 1% on average. Its competing phases and elements may have used one too. Put on one zero, their energies agreed within 0.13 meV per atom in nine of ten, but about one magnetic run in fifty ended in another state."}, "notes": ["A learned potential took the relaxation's first steps, and DFT finished it. No distortion of lower symmetry was looked for, except any that an order of spins or orbitals brings, so the crystal may be unstable against one.", "The values with spin–orbit coupling rest on a further run, with no atom moved and the spins started along c. All the others leave it out.", "The hull is built from a list of measured and predicted phases of these elements, in the same method. Most of those were relaxed by a learned potential and then loosely by DFT, which in a few left the potential's cell as it was.", "The energies of the metals with a U, and of O₂, F₂ and Cl₂, each have a shift that is fitted to measured formation enthalpies.", "A label such as Cr1 counts that element's sites, in the structure's order.", "The formation energy is relative to fcc Sr (ferromagnetic in r²SCAN, unlike the real metal; the moments lower that metal by about 8 meV per Sr atom), Cr's fitted energy, grey Sn and O₂'s fitted energy.", "Our list of phases has no other structure of this formula, so none was compared.", "Its gap is called direct or indirect in the zone of the magnetic cell, which is twice as large as the crystal's primitive cell and folds its bands.", "In our tests on oxides, the gap in r²SCAN with a U missed measured ones by 0.5 eV on average, and was about as often too wide as too narrow.", "r²SCAN+U can choose the wrong magnetic order, or give one to a crystal that really has none."], "values": {"formation_energy_eV_per_atom": -2.376, "energy_above_hull_meV_per_atom": 97, "band_gap_eV": 2.35, "gap_is_direct": false, "least_direct_gap_eV": 2.67, "density_g_per_cm3": 5.87, "volume_Å3_per_atom": 11.49, "magnetic_order": "antiferromagnetic", "kind_of_order_is_decided_in_this_method": true, "net_moment_μB_per_formula_unit": 0.0, "formation_energy_with_spin_orbit_eV_per_atom": -2.373, "band_gap_with_spin_orbit_eV": 2.35, "dimensions_of_bonding": 3, "is_polar": true, "nearest_neighbours_Å": {"Cr–O": 1.95, "Sn–O": 2.08, "Sr–O": 2.37}, "neighbours": {"Sr": "12 O (3 at 2.37, 3 at 2.68 and 6 at 3.03 to 3.08 Å)", "Cr1": "6 O (3 at 1.95 and 3 at 2.08 Å) [CrO₆ octahedron, angles 80 to 96°]", "Cr2": "6 O (3 at 2.01 and 3 at 2.02 Å) [CrO₆ octahedron, angles 80 to 99°]", "Sn": "6 O (3 at 2.08 and 3 at 2.13 Å)", "O1": "2 Cr at 2.01 and 2.08 Å, 1 Sn at 2.08 Å and 2 Sr at 2.68 and 3.08 Å", "O2": "2 Cr at 1.95 and 2.02 Å, 1 Sn at 2.13 Å and 1 Sr at 2.37 Å"}, "shortest_distances_of_other_pairs_Å": {"Cr–Sn": 2.87, "Sr–Cr": 3.25, "Sr–Sn": 3.61, "Cr–Cr": 3.83}, "lowest_mixture_of_other_formulas": [{"formula": "Cr2O3", "space_group": "R-3c", "share_of_atoms": 0.5, "formation_energy_eV_per_atom": -2.375, "structure_is_from": "the Materials Project"}, {"formula": "SrSnO3", "space_group": "Pnma", "share_of_atoms": 0.5, "formation_energy_eV_per_atom": -2.571, "structure_is_from": "the Materials Project"}], "energy_above_that_mixture_meV_per_atom": 97}, "structure": {"cell": {"a": 5.349, "c": 13.913}, "sites": [["Sr", "3a", 0, 0, 0], ["Cr", "3a", 0, 0, 0.2347], ["Cr", "3a", 0, 0, 0.7384], ["Sn", "3a", 0, 0, 0.5318], ["O", "9b", 0.0336, 0.3331, 0.8151], ["O", "9b", 0.1134, 0.7613, 0.3072]], "relaxed_in": "r²SCAN+U (U = 1 eV on Cr)", "before_relaxation": {"source": "a calculated one from the Alexandria database", "space_group": "R3", "cell": {"a": 5.435, "c": 14.177}, "sites": [["Sr", "3a", 0, 0, 0], ["Cr", "3a", 0, 0, 0.2328], ["Cr", "3a", 0, 0, 0.7373], ["Sn", "3a", 0, 0, 0.5307], ["O", "9b", 0.0333, 0.3354, 0.8126], ["O", "9b", 0.1092, 0.7554, 0.3043]]}}, "notes_on_the_results": {"notes": ["Through its 12 O, Sr shares faces with 8 Cr and 3 Sn, and corners with 12 Sr and 3 Sn. Through its 6 O, Cr1 shares faces with 4 Sr, edges with 3 Sn, and corners with 6 Cr (Cr–O–Cr 139 to 158°). Through its 6 O, Cr2 shares faces with 4 Sr and 1 Sn, and corners with 6 Cr (Cr–O–Cr 139 to 158°) and 3 Sn. Through its 6 O, Sn shares faces with 3 Sr and 1 Cr, edges with 3 Cr, and corners with 3 Sr and 3 Cr.", "Occupations of the d shells' natural orbitals, out of 1 for each spin, with U = 1 eV on Cr: Cr1, majority 0.98 × 3, 0.30 × 2 and minority 0.23 × 2, 0.10 × 2, 0.09; Cr2, majority 0.98 × 3, 0.30 × 2 and minority 0.23 × 2, 0.10, 0.09 × 2."]}, "run_times": {"relaxation_and_ground_state": ["The learned potential PET-OMat, first guess at the structure, which DFT may not use (10 atoms): 9 s on 4 vCPUs (AMD EPYC).", "r²SCAN+U single point, 9 runs: from 11 s (10 atoms, 98 k-points, light settings) to 28 s (10 atoms, 7×7×7 k-mesh, spin-polarised) on 4 vCPUs (AMD EPYC), summing to 2.3 min.", "r²SCAN+U single point, 7 runs (spin-polarised): from 11 s (20 atoms, 54 k-points, light settings) to 19 s (10 atoms, 392 k-points) on 16 vCPUs (AMD EPYC), summing to 99 s.", "r²SCAN+U relaxation, 4 runs (spin-polarised): from 11 s (10 atoms, 98 k-points, 6 steps) to 19 s (20 atoms, 36 k-points, 5 steps) on 16 vCPUs (AMD EPYC), summing to 58 s.", "r²SCAN+U single point with band energies, 2 runs (20 atoms, 196 k-points, spin-polarised): 17 s (bands at 17 k-points) and 26 s (bands at 47 k-points) on 16 vCPUs (AMD EPYC).", "r²SCAN+U single point with band energies (20 atoms, 32 k-points, bands at 9 k-points, spin-polarised): 24 s on 4 vCPUs (AMD EPYC).", "r²SCAN+U+SOC single point with band energies (20 atoms, 32 k-points, bands at 9 k-points): 46 s on 16 vCPUs (AMD EPYC).", "Together these used 77 vCPU-minutes."]}}